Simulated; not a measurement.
{"formula": "Ta5VIr2", "space_group": "P-4m2", "property": "relaxed structure and formation energy", "method": {"name": "r²SCAN", "program": "our DFT code", "known_error": "On alloys and other crystals with few anions or none in our tests, it missed measured formation enthalpies by 0.05 eV per atom and volumes by 1.5% on average. Its competing phases and elements may have used any of our builds. Put on one zero, their energies agreed within 0.13 meV per atom in nine of ten, but about one magnetic run in fifty ended in another state."}, "notes": ["A learned potential took the relaxation's first steps, and DFT finished it. No distortion of lower symmetry was looked for, except any that an order of spins or orbitals brings, so the crystal may be unstable against one.", "The values with spin–orbit coupling rest on a further run, with no atom moved. All the others leave it out. In our tests on six compounds, our DFT code and VASP differed by 0.01 eV per atom on average in the coupling's effect on the formation energy.", "The hull is built from a list of measured and predicted phases of these elements, in the same method. Most of those were relaxed by a learned potential and then loosely by DFT, which in a few left the potential's cell as it was.", "In our tests the cohesive energies of 22 transition metals missed by 0.4 eV per atom on average, and a compound carries its elements' errors in proportion.", "The states at the Fermi level are averaged over about 0.1 eV.", "A label such as Ta1 counts that element's sites, in the structure's order.", "The formation energy is relative to bcc Ta, bcc V and fcc Ir.", "Our list of phases has no other structure of this formula, so none was compared."], "values": {"formation_energy_eV_per_atom": -0.519, "energy_above_hull_meV_per_atom": 27, "cohesive_energy_eV_per_atom": 7.86, "band_gap_eV": 0.0, "states_at_fermi_level_per_eV_per_atom": 0.37, "unenhanced_sommerfeld_coefficient_mJ_per_K2_per_mol_of_atoms": 0.88, "density_g_per_cm3": 16.92, "volume_Å3_per_atom": 16.44, "magnetic_order": "none", "formation_energy_with_spin_orbit_eV_per_atom": -0.542, "band_gap_with_spin_orbit_eV": 0.0, "states_at_fermi_level_with_spin_orbit_per_eV_per_atom": 0.37, "dimensions_of_bonding": 3, "is_polar": false, "nearest_neighbours_Å": {"Ta–V": 2.52, "Ta–Ta": 2.55, "Ta–Ir": 2.81}, "neighbours": {"Ta1": "2 V at 2.52 Å (180° apart), 4 Ir at 2.85 Å and 8 Ta at 3.13 Å", "Ta2": "8 Ta (2 at 2.55 to 2.56 and 6 at 3.08 to 3.13 Å), 4 Ir (1 at 2.81, 1 at 2.84 and 2 at 2.86 Å) and 2 V at 3.12 Å", "V": "10 Ta (2 at 2.52 and 8 at 3.12 Å, the nearest two 180° apart) and 4 Ir at 2.85 Å", "Ir": "10 Ta at 2.81 to 2.86 Å and 2 V at 2.85 Å [icosahedron]"}, "lowest_mixture_of_other_formulas": [{"formula": "Ta3Ir", "space_group": "Pm-3n", "share_of_atoms": 0.833, "formation_energy_eV_per_atom": -0.542, "structure_is_by_analogy": true}, {"formula": "V3Ir", "space_group": "Pm-3n", "share_of_atoms": 0.167, "formation_energy_eV_per_atom": -0.563, "structure_is_from": "the Materials Project"}], "energy_above_that_mixture_meV_per_atom": 27}, "structure": {"cell": {"a": 5.108, "c": 5.041}, "sites": [["Ta", "1a", 0, 0, 0], ["Ta", "4k", 0.2496, 0.5, 0.2526], ["V", "1d", 0, 0, 0.5], ["Ir", "2g", 0, 0.5, 0.7499]], "relaxed_in": "r²SCAN", "before_relaxation": {"source": "a calculated one from the Open Quantum Materials Database", "space_group": "P-4m2", "cell": {"a": 5.135, "c": 5.058}, "sites": [["Ta", "1a", 0, 0, 0], ["Ta", "4k", 0.2497, 0.5, 0.2521], ["V", "1d", 0, 0, 0.5], ["Ir", "2g", 0, 0.5, 0.7494]]}}, "notes_on_the_results": {"notes": ["No lower state came from starting with parallel or opposed spins."]}, "run_times": {"relaxation_and_ground_state": ["The learned potential PET-OMat, first guess at the structure, which DFT may not use (8 atoms): 7 s on 4 vCPUs (Intel Xeon).", "Our DFT code, r²SCAN single point, 10 runs: from 9 s (8 atoms, 256 k-points, light settings) to 41 s (16 atoms, 5×5×5 k-mesh, spin-polarised, light settings) on 4 vCPUs (AMD EPYC), summing to 3.8 min.", "Our DFT code, r²SCAN single point (16 atoms, 128 k-points, spin-polarised, light settings): 18 s on 16 vCPUs (AMD EPYC).", "Our DFT code, r²SCAN relaxation (8 atoms, 288 k-points, 5 steps): 16 s on 4 vCPUs (AMD EPYC).", "Our DFT code, r²SCAN single point with band energies (8 atoms, 320 k-points, bands at 168 k-points): 24 s on 4 vCPUs (AMD EPYC).", "Our DFT code, r²SCAN single point with density of states (8 atoms, 128 k-points, 1,024-point k-mesh for the density of states): 17 s on 4 vCPUs (AMD EPYC).", "Our DFT code, r²SCAN+SOC single point with density of states (8 atoms, 128 k-points, 1,024-point k-mesh for the density of states): 18 s on 16 vCPUs (AMD EPYC).", "Together these used 29 vCPU-minutes."]}}